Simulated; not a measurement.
{"formula": "SnAs", "space_group": "Fm-3m", "property": "vacancy", "of": {"defect": "Sn vacancy", "charge": 0}, "method": {"name": "r²SCAN supercell, relaxed in a fixed cell", "program": "dft", "known_error": "In 25 pure metals the vacancy's energy was 0.3 eV from the measured one on average and up to 1.1 eV off; no alloy or metallic compound was checked, and of magnetic compounds only two oxides, whose O vacancies were 0.3 and 0.9 eV too high."}, "notes": ["It is in a supercell of 54 atoms that repeats every 12.2 Å.", "Its cell was run without spin, so no moment was looked for.", "In the compound the chemical potential of Sn is at most its element's, and wherever it is lower, the vacancy costs less by as much.", "The values leave out spin–orbit coupling.", "The remaining notes are on the crystal's structure and ground state.", "A real form can lie above another if it is made at high pressure or temperature. DFT can also misrank two forms, as r²SCAN puts rutile above anatase, and hcp Co above bcc."], "caution": "Some of these results are doubtful; see the notes after them.", "values": {"formation_energy_with_its_atom_put_in_its_element_eV": 0.98, "the_same_with_no_atom_moved_eV": 1.34, "element_as": "grey Sn (space group Fd-3m)", "change_of_net_moment_muB": null}, "structure": {"cell": {"a": 5.75}, "sites": [["Sn", "4a", 0, 0, 0], ["As", "4b", 0.5, 0.5, 0.5]], "relaxed_in": "r²SCAN", "starting_structure": "a calculated one from the Materials Project"}, "ground_state": {"method": "r²SCAN", "program": "dft", "energy_above_hull_meV_per_atom": 29, "magnetic_order": "none"}, "notes_on_the_results": {"notes": ["The energy with no atom moved is rough, since it adds the gain by relaxing as found on the relaxation's coarser k-points.", "Relaxing moves the nearest atoms: 6 As by 0.09 Å outwards.", "The final run's finer k-points lowered the vacancy's energy by 0.36 eV, which is included. A learned potential (PET-OMat) gave DFT its first guess, and found no other low minimum by pushing the atoms around this vacancy.", "The remaining notes are on the crystal's structure and ground state.", "The crystal lies 29 meV per atom above another structure of this formula, one built by analogy with a form of GeAs, in space group C2/m."]}, "run_times": {"this_property": ["The learned potential PET-OMat, relaxations of a supercell with a vacancy (53 atoms, 1 defect position): 29 s on 16 vCPUs (AMD EPYC).", "r²SCAN relaxation in a fixed cell, 2 runs (16 k-points): 13 s (53 atoms, 5 steps) and 16 s (54 atoms, 4 steps) on 16 vCPUs (AMD EPYC).", "r²SCAN single point, 3 runs: from 3 s (2 atoms, 432 k-points) to 17 s (53 atoms, 16 k-points) on 4 vCPUs (AMD EPYC), summing to 24 s.", "r²SCAN single point (53 atoms, 5×5×5 k-mesh): 27 s on 16 vCPUs (AMD EPYC).", "Together these used 24 vCPU-minutes.", "Its runs, timed or not, include those on the perfect crystal, but not any shared ones behind its element's energy."]}}